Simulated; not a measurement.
{"formula": "H2SeO3", "space_group": "P2_12_12_1", "property": "refractive index and optical absorption", "method": {"name": "r²SCAN+rVV10 by independent particles, moved to HSE06's gap, without excitons, local fields, phonons or spin–orbit coupling", "program": "dft", "known_error": "In our tests on three crystals of molecules or rare-gas atoms the refractive index was 6 to 9% too high, partly because their relaxed cells are denser than the measured ones."}, "notes": ["Local fields, which are strong in a molecule or a molecular ion, would lower the index most along its bonds, and can halve the birefringence.", "The onsets rest on HSE06's gap, which is too narrow in such crystals, and leave out excitons, which lower a real edge and so take back much of that error, or reverse it. In our two tests, that gap lay 0.3 and 0.4 eV above the measured edge of absorption.", "Coordinates of k are in the reciprocal axes of the conventional cell.", "The remaining notes are on the crystal's structure and ground state.", "In a crystal of molecules, the gap in r²SCAN+rVV10 was typically 35 to 45% narrower than by G₀W₀ in our tests."], "structure": {"cell": {"a": 5.063, "b": 5.756, "c": 8.999}, "sites": [["H", "4a", 0.06, 0.0548, 0.3682], ["H", "4a", 0.0953, 0.822, 0.7016], ["Se", "4a", 0.1374, 0.5057, 0.5399], ["O", "4a", 0.109, 0.8006, 0.5899], ["O", "4a", 0.1111, 0.8779, 0.8719], ["O", "4a", 0.1223, 0.5781, 0.1697]], "relaxed_in": "r²SCAN+rVV10", "starting_structure": "a calculated one from the Materials Project"}, "values": {"refractive_index_at_long_wavelengths": 1.75, "electronic_permittivity": 3.05, "refractive_index_at_589_nm": 1.77, "refractive_index_at_589_nm_by_polarisation": {"along a": 1.83, "along b": 1.79, "along c": 1.69}, "birefringence_at_long_wavelengths": 0.13, "birefringence_at_589_nm": 0.141, "abbe_number": 43, "onset_of_direct_absorption_at_1_per_μm_eV": 6.21, "onset_above_band_gap_eV": 0.19, "onset_of_direct_absorption_at_10_per_μm_eV": 6.66, "direct_absorption_at_589_nm_per_μm": 0, "efficiency_of_an_ideal_solar_cell_0.5_μm_thick_by_direct_absorption_percent": 0.0}, "ground_state": {"method": "r²SCAN+rVV10", "program": "dft", "energy_above_hull_meV_per_atom": 0, "magnetic_order": "none"}, "notes_on_the_results": {"notes": ["Every transition is moved up by 1.10 eV, which makes the least direct gap 6.19 eV, as in HSE06. The band gap in HSE06 is 6.01 eV, and without phonons nothing is absorbed between the two.", "The transition across r²SCAN+rVV10's least direct gap, at a point near k = (0.39, 0.06, 0.01), is weak: its Kane energy 2|p|²/m is 0.22 eV, as a mean over polarisations (0.65 along a, 0.02 along b and 0.00 along c). The first transition at that point whose mean Kane energy is 1 eV or more lies 0.70 eV higher.", "Some polarisation reaches 1 per μm at 6.19 eV, and at 6.28 eV all of them do, a spread of 0.08 eV. By axis, it is first reached at 6.19 eV along a, 6.24 eV along b and 6.28 eV along c.", "Up to 13 eV, the mean ε₂, smoothed by 0.1 eV, has peaks of 4.2 at 7.9 eV, 3.6 at 9.0 eV and 2.3 at 11.3 eV."]}, "run_times": {"this_property": ["HSE06 single point with band energies (24 atoms, 24 k-points, bands at 7 k-points): 26 s on 16 vCPUs (AMD EPYC).", "r²SCAN+rVV10 single point with independent-particle optics (24 atoms, 72 k-points, 36-point k-mesh for the optics, 134 bands, k·p interpolation between the k-points): 64 s on 4 vCPUs (AMD EPYC).", "r²SCAN+rVV10 single point with independent-particle optics (24 atoms, 72 k-points, 1 k-point for the optics, 41 empty bands): 51 s on 4 vCPUs (AMD EPYC).", "Together these used 15 vCPU-minutes."]}}